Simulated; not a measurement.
{"formula": "AsTeO5", "space_group": "C2/c", "property": "phonon spectrum", "method": {"name": "harmonic phonons by finite displacements in r²SCAN", "program": "Our DFT code for the forces and phonopy 4.13 for the interpolation, with our own scripts for the force constants and sums", "known_error": "In our tests of r²SCAN, 11 of 136 crystals with a measured structure had an imaginary mode, and in 7 crystals whose lowest mode was at 20i to 73i cm⁻¹, VASP's lay within 9 cm⁻¹ of it."}, "notes": ["The force constants are from frozen waves at 6 distinct wavevectors, on a superlattice that is at least 11 Å across.", "The electrons are smeared by 0.15 eV, which weakens any anomaly that comes from the Fermi surface.", "The zone's boundary is listed only where a wave doubles the cell.", "In a metal an imaginary mode can depend on the functional: in our test on a compound without moments, one of about 70i cm⁻¹ in r²SCAN was a real 75 in PBEsol.", "The k-points can move a metal's low modes far: in our tests a denser mesh raised one by half in one metal, and made a large imaginary one real in another.", "The dispersion's lines are in the reciprocal axes of the conventional cell, and run from Γ up to the wave that doubles the primitive cell. A point with * is interpolated, which is least sure for the lowest branches, and can make a real mode imaginary.", "A negative frequency is an imaginary one.", "Wavevectors q are in the reciprocal axes of the conventional cell. After ≡ comes the shortest equivalent one.", "The values leave out spin–orbit coupling."], "caution": "Some of these results are doubtful; see the notes after them.", "structure": {"cell": {"a": 7.009, "b": 8.656, "c": 7.442, "beta": 115.43}, "sites": [["As", "4e", 0, 0.3258, 0.25], ["Te", "4a", 0, 0, 0], ["O", "4e", 0, 0.9299, 0.25], ["O", "8f", 0.1024, 0.2159, 0.1236], ["O", "8f", 0.1892, 0.4384, 0.4198]], "relaxed_in": "r²SCAN", "starting_structure": "a calculated one from the Alexandria database"}, "values": {"has_imaginary_modes": true, "most_imaginary_frequency_cm-1": -622, "most_imaginary_at": "q = (1, 0, 0) ≡ (0, 1, 0)", "highest_frequency_cm-1": 827, "optical_frequencies_at_gamma_cm-1": [-394, 48, 96, 106, 122, 128, 145, 172, 177, 186, 210, 219, 224, 239, 258, 274, 281, 283, 291, 297, 334, 335, 351, 393, 397, 397, 408, 423, 440, 468, 490, 711, 719, 735, 747, 760, 761, 805, 824], "frequencies_at_zone_boundary_cm-1": {"q = (1, 0, 0) ≡ (0, 1, 0)": [-622, 39, 57, 59, 99, 103, 105, 123, 126, 152, 156, 170, 178, 185, 185, 200, 224, 248, 258, 260, 278, 304, 339, 341, 360, 368, 380, 394, 406, 418, 420, 436, 463, 489, 703, 716, 718, 731, 745, 774, 808, 821], "q = (1/2, 1/2, 0)": [-443, 43, 43, 60, 80, 95, 103, 134, 134, 149, 165, 173, 175, 185, 197, 206, 226, 242, 264, 264, 273, 314, 316, 335, 368, 370, 377, 395, 403, 409, 422, 458, 465, 489, 717, 723, 726, 737, 747, 766, 814, 819], "q = (1, 0, 1/2) ≡ (0, 1, 1/2)": [16, 16, 75, 75, 118, 118, 128, 128, 157, 157, 163, 163, 178, 178, 216, 216, 250, 250, 262, 262, 288, 288, 330, 330, 373, 373, 374, 374, 396, 396, 447, 447, 466, 466, 708, 708, 734, 734, 752, 752, 818, 818], "q = (1/2, 1/2, 1/2)": [43, 52, 58, 79, 89, 95, 125, 146, 151, 160, 170, 171, 181, 198, 215, 246, 248, 261, 262, 279, 293, 303, 332, 347, 349, 361, 373, 391, 405, 412, 418, 457, 460, 477, 714, 717, 727, 735, 756, 759, 811, 818], "q = (0, 0, 1/2)": [51, 51, 81, 81, 90, 90, 96, 96, 160, 160, 183, 183, 200, 200, 224, 224, 250, 250, 286, 286, 296, 296, 347, 347, 366, 366, 391, 391, 404, 404, 425, 425, 469, 469, 716, 716, 730, 730, 761, 761, 814, 814]}, "dispersion_cm-1": {"(ζ, 0, 0)": {"ζ = 0": [-394, 0, 0, 0, 48, 96, 106, 122, 128, 145, 172, 177, 186, 210, 219, 224, 239, 257, 274, 281, 283, 291, 297, 334, 335, 351, 393, 397, 397, 408, 423, 440, 468, 490, 711, 719, 735, 747, 760, 761, 805, 824], "ζ = 1/2*": [-441, 50, 53, 81, 89, 89, 108, 118, 122, 156, 161, 171, 176, 186, 205, 207, 229, 239, 250, 272, 279, 294, 321, 345, 362, 373, 385, 389, 397, 408, 424, 452, 472, 489, 718, 719, 729, 741, 743, 767, 812, 820], "ζ = 1": [-622, 39, 57, 59, 99, 103, 105, 123, 126, 152, 156, 170, 178, 185, 185, 200, 224, 248, 258, 260, 278, 304, 339, 341, 360, 368, 380, 394, 406, 418, 420, 436, 463, 489, 703, 716, 718, 731, 745, 774, 808, 821]}, "(0, ζ, 0)": {"ζ = 0": [-394, 0, 0, 0, 48, 96, 106, 122, 128, 145, 172, 177, 186, 210, 219, 224, 239, 257, 274, 281, 283, 291, 297, 334, 335, 351, 393, 397, 397, 408, 423, 440, 468, 490, 711, 719, 735, 747, 760, 761, 805, 824], "ζ = 1/2*": [-516, 30, 51, 69, 70, 75, 116, 125, 133, 137, 140, 166, 184, 191, 203, 217, 249, 252, 256, 274, 281, 293, 315, 339, 357, 363, 382, 389, 390, 413, 420, 455, 459, 494, 706, 716, 733, 734, 744, 770, 808, 827], "ζ = 1": [-622, 39, 57, 59, 99, 103, 105, 123, 126, 152, 156, 170, 178, 185, 185, 200, 224, 248, 258, 260, 278, 304, 339, 341, 360, 368, 380, 394, 406, 418, 420, 436, 463, 489, 703, 716, 718, 731, 745, 774, 808, 821]}, "(0, 0, ζ)": {"ζ = 0": [-394, 0, 0, 0, 48, 96, 106, 122, 128, 145, 172, 177, 186, 210, 219, 224, 239, 257, 274, 281, 283, 291, 297, 334, 335, 351, 393, 397, 397, 408, 423, 440, 468, 490, 711, 719, 735, 747, 760, 761, 805, 824], "ζ = 1/4*": [-255, 28, 40, 61, 74, 102, 102, 112, 129, 156, 177, 183, 187, 210, 227, 228, 230, 266, 268, 284, 292, 293, 306, 334, 348, 358, 385, 391, 394, 406, 418, 446, 468, 491, 711, 720, 732, 740, 760, 762, 809, 821], "ζ = 1/2": [51, 51, 81, 81, 90, 90, 96, 96, 160, 160, 183, 183, 200, 200, 224, 224, 250, 250, 286, 286, 296, 296, 347, 347, 366, 366, 391, 391, 404, 404, 425, 425, 469, 469, 716, 716, 730, 730, 761, 761, 814, 814]}}, "density_of_states": {"bin_width_cm-1": 50, "percent_of_modes": [2, 9, 9, 11, 8, 10, 6, 11, 6, 6, 0, 0, 0, 0, 11, 4, 5], "percent_imaginary": 2.2}, "mean_frequency_cm-1": null, "zero_point_energy_meV_per_atom": null, "vibrational_entropy_J_per_K_mol_atoms": null, "isochoric_heat_capacity_J_per_K_mol_atoms": null}, "ground_state": {"method": "r²SCAN", "program": "our DFT code", "energy_above_hull_meV_per_atom": 85, "magnetic_order": "none"}, "notes_on_the_results": {"notes": ["The imaginary modes weren't calculated again with more k-points, although too few can make one where the bands are steep.", "There are imaginary modes at 3 of the 6 wavevectors that were calculated. The lowest calculated mode is 622i cm⁻¹ at the zone-boundary point q = (1, 0, 0) ≡ (0, 1, 0). It has 100% of its kinetic energy on O. O moves furthest. So the crystal, as calculated, would distort at 0 K.", "The sums over the modes don't count as values, since they need every mode to be real. With every imaginary mode, which is 2.2% of all, taken as a real one of the same size, the sums over the zone give a mean frequency of 352 cm⁻¹, a zero-point energy of 65.4 meV per atom, and at 298 K an entropy of 21.3 and a heat capacity of 19.2 J/(K·mol of atoms). The lowest gap in the spectrum runs from 500 to 703 cm⁻¹.", "It's calculated as a metal, without LO–TO splitting, so if the real crystal has a gap, the top of each band of modes may be too low.", "The remaining notes are on the crystal's structure and ground state.", "By the formula's charges, its Te has a partly filled s shell, so in the real crystal those ions may split into two valences and open a gap. In our tests BaBiO₃, SrBiO₃ and BiO₂ were metals with one Bi site, but had gaps in lower forms with two."]}, "run_times": {"this_property": ["Our DFT code, r²SCAN single point, 108 runs: from 10 s (14 atoms, 240 k-points) to 44 s (28 atoms, 120 k-points) on 16 vCPUs (AMD EPYC), summing to 49 min.", "phonopy, phonon spectrum and thermal properties from given force constants (14 atoms): 2 s on 4 vCPUs (AMD EPYC).", "phonopy, phonon density of states from given force constants (14 atoms): 2 s on 4 vCPUs (AMD EPYC).", "phonopy, phonon dispersion from given force constants (14 atoms): 1 s on 4 vCPUs (AMD EPYC).", "Together these used 13 vCPU-hours."]}}